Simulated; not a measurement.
{"formula": "C28H22Cl2CuN6O2S2", "space_group": "P-1", "property": "electric field gradients and quadrupole couplings", "method": {"name": "r²SCAN+rVV10", "program": "dft", "known_error": "In our tests on 74 crystals, none a known magnet or with a U, 83 quadrupole couplings lay typically 10% from the measured ones, but small ones can be far off, and in four salts with nearly degenerate d orbitals Fe's Mössbauer splittings were mostly 1.6 to 3 times too large."}, "notes": ["The gradients are for atoms at rest. Vzz is the tensor's principal value of largest size. A coupling is the size of eQVzz/h, for the isotope's tabulated quadrupole moment Q (Stone, IAEA, INDC(NDS)-0833, 2021). A site's number counts its element's sites in the structure's order.", "The gradients are those of the magnetic state, whose order, uneven filling of the orbitals or slight distortion can give a site a gradient or an asymmetry that the structure's symmetry forbids. Where it makes a site's atoms differ, the largest is given. An NQR line leaves out the hyperfine field of that order, which would split it.", "Our tests had no ²H, and no ¹⁴N in a molecule. Where water or a CH₃, NH₃ or NH₄ group turns, a measured coupling is an average, and can be far smaller.", "The remaining notes are on the crystal's structure and ground state.", "r²SCAN binds monovalent Cu in halides too weakly against divalent Cu and the metal, by 0.3 to 0.5 eV for each Cu atom in our tests against measurement. So it makes the real CuCl, CuBr and CuI unstable, and halides with less Cu too stable.", "Without a U, the gap in r²SCAN+rVV10 of a compound with moments on an open d shell can be several times too narrow.", "r²SCAN+rVV10 can choose the wrong magnetic order, or give one to a crystal that really has none."], "caution": "Some of these results are doubtful; see the notes after them.", "values": {"sites": {"Cu": {"Vzz_1e21_V_per_m2": -4.54, "asymmetry": 0.22, "Vzz_axis": "at 87° to its shortest bond (to N)", "isotope": "63Cu", "quadrupole_coupling_size_MHz": 24.2, "highest_NQR_line_MHz": 12.2}, "C1": {"Vzz_1e21_V_per_m2": 3.48, "asymmetry": 0.69}, "C2": {"Vzz_1e21_V_per_m2": 3.25, "asymmetry": 0.15}, "C3": {"Vzz_1e21_V_per_m2": -2.07, "asymmetry": 0.86}, "C4": {"Vzz_1e21_V_per_m2": 2.17, "asymmetry": 0.66}, "C5": {"Vzz_1e21_V_per_m2": 3.22, "asymmetry": 0.02}, "C6": {"Vzz_1e21_V_per_m2": -2.4, "asymmetry": 0.26}, "C7": {"Vzz_1e21_V_per_m2": 3.26, "asymmetry": 0.13}, "C8": {"Vzz_1e21_V_per_m2": 1.85, "asymmetry": 0.54}, "C9": {"Vzz_1e21_V_per_m2": 3.55, "asymmetry": 0.05}, "C10": {"Vzz_1e21_V_per_m2": 2.85, "asymmetry": 0.17}, "C11": {"Vzz_1e21_V_per_m2": 3.9, "asymmetry": 0.11}, "C12": {"Vzz_1e21_V_per_m2": -3.61, "asymmetry": 0.47}, "C13": {"Vzz_1e21_V_per_m2": 0.94, "asymmetry": 0.19}, "C14": {"Vzz_1e21_V_per_m2": 2.2, "asymmetry": 0.08}, "O": {"Vzz_1e21_V_per_m2": -8.41, "asymmetry": 0.95, "isotope": "17O", "quadrupole_coupling_size_MHz": 5.2, "highest_NQR_line_MHz": 1.39}, "N1": {"Vzz_1e21_V_per_m2": -6.5, "asymmetry": 0.54, "isotope": "14N", "quadrupole_coupling_size_MHz": 3.21, "highest_NQR_line_MHz": 2.85}, "N2": {"Vzz_1e21_V_per_m2": 4.7, "asymmetry": 0.2, "isotope": "14N", "quadrupole_coupling_size_MHz": 2.32, "highest_NQR_line_MHz": 1.86}, "N3": {"Vzz_1e21_V_per_m2": -2.79, "asymmetry": 0.4, "isotope": "14N", "quadrupole_coupling_size_MHz": 1.38, "highest_NQR_line_MHz": 1.17}, "H1": {"Vzz_1e21_V_per_m2": 2.91, "asymmetry": 0.03, "isotope": "2H", "quadrupole_coupling_size_MHz": 0.201, "highest_NQR_line_MHz": 0.152}, "H2": {"Vzz_1e21_V_per_m2": 2.86, "asymmetry": 0.04, "isotope": "2H", "quadrupole_coupling_size_MHz": 0.197, "highest_NQR_line_MHz": 0.15}, "H3": {"Vzz_1e21_V_per_m2": 2.85, "asymmetry": 0.09, "isotope": "2H", "quadrupole_coupling_size_MHz": 0.197, "highest_NQR_line_MHz": 0.152}, "H4": {"Vzz_1e21_V_per_m2": 2.88, "asymmetry": 0.05, "isotope": "2H", "quadrupole_coupling_size_MHz": 0.199, "highest_NQR_line_MHz": 0.152}, "H5": {"Vzz_1e21_V_per_m2": 2.91, "asymmetry": 0.04, "isotope": "2H", "quadrupole_coupling_size_MHz": 0.201, "highest_NQR_line_MHz": 0.153}, "H6": {"Vzz_1e21_V_per_m2": 2.83, "asymmetry": 0.04, "isotope": "2H", "quadrupole_coupling_size_MHz": 0.196, "highest_NQR_line_MHz": 0.149}, "H7": {"Vzz_1e21_V_per_m2": 2.72, "asymmetry": 0.02, "isotope": "2H", "quadrupole_coupling_size_MHz": 0.188, "highest_NQR_line_MHz": 0.142}, "H8": {"Vzz_1e21_V_per_m2": 2.9, "asymmetry": 0.06, "isotope": "2H", "quadrupole_coupling_size_MHz": 0.201, "highest_NQR_line_MHz": 0.154}, "H9": {"Vzz_1e21_V_per_m2": 2.66, "asymmetry": 0.09, "isotope": "2H", "quadrupole_coupling_size_MHz": 0.184, "highest_NQR_line_MHz": 0.142}, "H10": {"Vzz_1e21_V_per_m2": 2.75, "asymmetry": 0.03, "isotope": "2H", "quadrupole_coupling_size_MHz": 0.19, "highest_NQR_line_MHz": 0.144}, "H11": {"Vzz_1e21_V_per_m2": 2.94, "asymmetry": 0.07, "isotope": "2H", "quadrupole_coupling_size_MHz": 0.203, "highest_NQR_line_MHz": 0.156}, "S": {"Vzz_1e21_V_per_m2": 29.4, "asymmetry": 0.74, "isotope": "33S", "quadrupole_coupling_size_MHz": 49.3, "highest_NQR_line_MHz": 26.8}, "Cl": {"Vzz_1e21_V_per_m2": 13.9, "asymmetry": 0.2, "isotope": "35Cl", "quadrupole_coupling_size_MHz": 27.4, "highest_NQR_line_MHz": 13.8}}}, "structure": {"cell": {"a": 8.006, "b": 8.361, "c": 10.792, "alpha": 77.99, "beta": 75.22, "gamma": 72.41}, "sites": [["Cu", "1a", 0, 0, 0], ["C", "2i", 0.006, 0.7211, 0.6986], ["C", "2i", 0.0621, 0.2607, 0.516], ["C", "2i", 0.0899, 0.7047, 0.8813], ["C", "2i", 0.0911, 0.1877, 0.4045], ["C", "2i", 0.1538, 0.1764, 0.6137], ["C", "2i", 0.2034, 0.6347, 0.0603], ["C", "2i", 0.2151, 0.0304, 0.3906], ["C", "2i", 0.2454, 0.651, 0.1743], ["C", "2i", 0.2756, 0.0193, 0.6], ["C", "2i", 0.3074, 0.9473, 0.4883], ["C", "2i", 0.3452, 0.5108, 0.2414], ["C", "2i", 0.3632, 0.344, 0.078], ["C", "2i", 0.3889, 0.5187, 0.3662], ["C", "2i", 0.4051, 0.3561, 0.1903], ["O", "2i", 0.0924, 0.5663, 0.6968], ["N", "2i", 0, 0.1963, 0.2054], ["N", "2i", 0.1055, 0.7578, 0.9849], ["N", "2i", 0.2625, 0.4824, 0.0159], ["H", "2i", 0.033, 0.6169, 0.4748], ["H", "2i", 0.1326, 0.2323, 0.7003], ["H", "2i", 0.1969, 0.7737, 0.2074], ["H", "2i", 0.2397, 0.978, 0.3018], ["H", "2i", 0.3457, 0.9563, 0.6775], ["H", "2i", 0.3384, 0.6463, 0.3919], ["H", "2i", 0.3291, 0.4337, 0.4445], ["H", "2i", 0.407, 0.8273, 0.4768], ["H", "2i", 0.4039, 0.228, 0.0355], ["H", "2i", 0.4664, 0.5226, 0.6398], ["H", "2i", 0.4848, 0.2438, 0.2391], ["S", "2i", 0.197, 0.4907, 0.8663], ["Cl", "2i", 0.2799, 0.0397, 0.9269]], "relaxed_in": "r²SCAN+rVV10", "starting_structure": "a measured one from the Crystallography Open Database"}, "ground_state": {"method": "r²SCAN+rVV10", "program": "dft", "energy_above_hull_meV_per_atom": 239, "magnetic_order": "ferromagnetic", "kind_of_order_is_decided_in_this_method": false}, "notes_on_the_results": {"notes": ["By Löwdin's projections, Cu's d orbitals hold 9.38 electrons, and dxy + dx²−y² − (dxz + dyz)/2 − dz² is −0.52, with z along the axis of Vzz. These counts move charge from anions to cations, so they compare only between sites with like neighbours, and to about 0.03 electron. A positive imbalance makes Vzz more positive, but uneven p orbitals, which aren't counted, often outweigh it.", "Where the asymmetry is near 1, Vzz's sign and axis say little.", "The remaining notes are on the crystal's structure and ground state.", "Its volume ends 6% smaller than in the measured structure from which it began. The calculation leaves out thermal and zero-point expansion.", "The magnetic order is undecided, since the lowest states are too close to rank with confidence. The spins lie 8.0 Å or more apart and hardly couple, so they would be paramagnetic at all but the lowest temperatures.", "The gap depends on the order: in r²SCAN+rVV10 and on the same k-points, another state, with opposed spins and no net moment, has a gap that is 0.07 eV wider."]}, "run_times": {"this_property": ["r²SCAN+rVV10 single point with electric field gradients (63 atoms, 80 k-points, spin-polarised): 1.9 min on 16 vCPUs (AMD EPYC).", "r²SCAN+rVV10 single point (63 atoms, 80 k-points, spin-polarised): 2.6 min on 16 vCPUs (AMD EPYC).", "Together these used 72 vCPU-minutes."]}}